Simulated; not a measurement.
{"step": "SiH2CH3* → SiHCH3* + H*", "face": "Ni(111)", "about": "Part of a network of reactions for the thermal atomic layer deposition of Ni on itself. The slab was cut from the crystal at rev-vdW-DF2's lattice (a = 3.497 Å), and is 6.1 Å thick, with its lowest 50% of atoms held. It's a magnet in rev-vdW-DF2, with up to 0.7 μB on an atom, and the learned potentials that proposed its structures take no spin. In rev-vdW-DF2's tests of this slab with Cl, CO and an adatom, a finer k-mesh than the energies' moved an energy of adsorption by up to 0.01 eV (0.8%), a wider cell (where the site was the same) by 0.007 eV (0.4%), and more held layers by 0.01 eV (0.6%), where the percentages are of those energies' mean size. r²SCAN+rVV10 makes the clean slab a stronger magnet than rev-vdW-DF2 does (0.81 μB an atom against 0.65), and can stand apart on it: counted from CH₄ and H₂, it puts a C atom 0.48 eV higher, against at most 0.13 on the pure metals without spin.", "method": "Plane-wave PAW DFT in our DFT code. rev-vdW-DF2 made the structures and vibrations, from starts that learned potentials proposed, and r²SCAN+rVV10, optB88-vdW and RPBE are single points on those structures. optB88-vdW is close kin to rev-vdW-DF2, so their agreement shows little, and RPBE has no dispersion, so it binds large fragments too weakly. A star marks what is adsorbed. Each fragment is alone in its cell on a clean face, where a film that grows is crowded and rough. Energies are electronic, with no zero-point energy unless they say so. The slab is Ni64, with its lowest 32 atoms held, in a cell of 0.85 nm² by 22.5 Å, with a dipole correction. Its k-mesh is 2×2 shifted for structures and 3×3 shifted for energies, which are extrapolated from a Gaussian smearing of 0.2 eV. Each energy had a search for lower electronic states. rev-vdW-DF2's also tested for a magnet, and the other methods have spin only where it found one. Wavenumbers are with the slab held still, so by the reduced mass the stretch of a bond to one of its atoms is too low, by up to about half where that atom is much the lighter. Reactants and products are each at their lowest found, and apart, from runs that aren't among those timed here. Atoms count as bonded within 1.22 times the sum of their covalent radii plus 0.1 Å, and hollows of different stacking aren't told apart.", "search": "The learned potential PET-MAD began 18 scans and 40 guesses with the bonds half made, and refined the lowest, which it also tried at 24 other places. DFT tried 1 of the lowest paths, and a lower one may exist. Moves between sites and conformers are taken to be faster than the step. One calculator jumped between all these structures, which is the likely cause of any warning on its trajectory's energy.", "known_errors": ["Against 15 barriers of small molecules on Ru, Rh, Ir and NiAl, derived from measurements (three are those of functionals that match molecular beams, one of them RPBE), the mean absolute error was 0.41 eV (46% of the mean size) in rev-vdW-DF2, 0.50 (55%) in r²SCAN+rVV10, 0.35 (39%) in optB88-vdW and 0.16 (18%) in RPBE. On average rev-vdW-DF2 put the 7 from the gas 0.56 eV (77%) too low, the 5 splittings on the surface 0.29 eV (31%) too low and the 3 recombinations 0.28 eV (22%) too high. In rev-vdW-DF2, 29 differences between them of over 0.2 eV (0.87 on average) were 58% off, and 86% had the right sign. So rev-vdW-DF2 missed our pass mark (0.2 eV and 25%, with differences under 50% off and 85% right in sign). RPBE met it. Trends between faces are barely tested. No measured case had a halogen, a precursor or a large ligand, or was on Mo or a silicide.", "A random 162 steps were searched again on PET-MAD alone, about three times as hard and from another seed. In rev-vdW-DF2 its top was over 0.1 eV lower (about 14% of a typical barrier) in 24, and that much higher in 11. Only 10 of the lower ones were converged saddles that lead to the products, and those were at most 0.5 eV lower.", "As a test of the program alone, VASP made r²SCAN+rVV10 single points on the same structures for 1099 steps of smaller fragments without spin. Its barriers differed from our DFT code's by a mean 0.004 eV (0.6% of their mean size), and by at most 0.03."], "outcome": "The top is a saddle that was converged on DFT's forces, with a negative curvature along its mode. DFT relaxations from its two sides gave the structures before and after it. Those could stop at 0.05 eV/Å, so either may be a shelf and no true minimum.", "top_above_the_reactants_eV": {"rev-vdW-DF2": 0.01, "r²SCAN+rVV10": 0.05, "optB88-vdW": 0.02, "RPBE": 0.02, "range": "0.04 eV, of values near zero (0.04 eV without RPBE)"}, "reaction_energy_eV": {"rev-vdW-DF2": -0.32, "r²SCAN+rVV10": -0.22, "optB88-vdW": -0.31, "RPBE": -0.28, "range": "0.10 eV, 35% of their mean size (0.10 eV without RPBE)", "signs": "agree"}, "rates": {"about": "By transition-state theory, at kT/h over the highest in free energy of the top and the two sides, with no tunnelling, diffusion or count of equivalent paths. Where two fragments meet, a constant is per site, and is to be multiplied by both coverages. The adsorbate's atoms vibrate harmonically on a rigid slab, with imaginary modes and those under 50 cm⁻¹ raised to that, which understates the entropy of what is loosely bound.", "°C": [200, 300, 400], "forward": {"rev-vdW-DF2_zero_point_change_to_the_top_eV": -0.04, "rev-vdW-DF2_prefactor_over_the_top_at_300_°C_per_s": "7.4e+12", "log10_rate_constant_per_s": {"rev-vdW-DF2": [13.0, 13.1, 13.1], "r²SCAN+rVV10": [12.7, 12.7, 12.8], "optB88-vdW": [13.0, 13.0, 13.1], "RPBE": [13.0, 13.1, 13.1], "range": [0.3, 0.4, 0.3], "range_without_RPBE": [0.3, 0.4, 0.3]}}, "backward": {"rev-vdW-DF2_zero_point_change_to_the_top_eV": -0.03, "rev-vdW-DF2_prefactor_over_the_top_at_300_°C_per_s": "8.4e+12", "log10_rate_constant_per_s": {"rev-vdW-DF2": [9.6, 10.3, 10.8], "r²SCAN+rVV10": [10.3, 10.8, 11.2], "optB88-vdW": [9.7, 10.3, 10.8], "RPBE": [9.9, 10.5, 11.0], "range": [0.7, 0.5, 0.4], "range_without_RPBE": [0.7, 0.5, 0.4]}}}, "in_rev-vdW-DF2": {"apart": {"SiH2CH3*": "Si to 3 Ni; H to 1 Ni (×2)", "SiHCH3*": "Si to 3 Ni; H to 1 Ni", "H*": "H to 3 Ni"}, "along_the_path": {"before": {"eV_against_the_top_on_the_structures_mesh": -0.01, "parting_Si5–H6_Å": 1.76, "bonded": "Si to 3 Ni; H to 1 Ni (×2)"}, "top": {"eV_against_the_top_on_the_structures_mesh": 0.0, "parting_Si5–H6_Å": 1.93, "bonded": "Si to 3 Ni; H to 1 Ni (×2)"}, "after": {"eV_against_the_top_on_the_structures_mesh": -0.28, "parting_Si5–H6_Å": 2.75, "bonded": "Si to 3 Ni; H to 3 Ni; H to 1 Ni"}}, "at_the_top": {"bonds_to_the_slab_Å": {"Si5–Ni(s)": [2.19, 2.2, 2.23], "H6–Ni(s)": [1.52], "H7–Ni(s)": [1.55]}, "own_bonds_Å": {"C1–H2": 1.1, "C1–H3": 1.1, "C1–H4": 1.1, "C1–Si5": 1.87, "Si5–H7": 1.77}, "bader_charge_e": 0.38, "bader_charges_e": {"C1": -0.73, "H2": 0.04, "H3": 0.04, "H4": 0.04, "Si5": 1.62, "H6": -0.25, "H7": -0.39}, "work_function_eV": {"clean": 5.33, "with_it": 4.5}, "d_band_centre_of_the_bonded_atoms_when_clean_eV": -1.46, "moment_of_the_cell_μB": {"clean": 41.45, "with_it": 40.11}, "largest_move_of_a_slab_atom_Å": 0.12, "wavenumbers_cm-1": "263i 92 124 132 221 231 260 333 358 704 725 750 824 1223 1393 1396 1646 1733 2947 3030 3034", "structure_Å": "C1 0.00 0.00 3.53; H2 0.01 0.98 4.03; H3 -0.93 -0.53 3.78; H4 0.85 -0.59 3.89; Si5 0.12 0.20 1.67; H6 -1.28 1.52 1.49; H7 1.56 1.23 1.62; Ni(s) 1.47 1.00 0.09; Ni(s) 0.16 -1.23 0.01; Ni(s) -1.14 1.01 0.06"}}, "run_times": ["a search for a fragment's poses with the learned potential PET-MAD (71 atoms): 220 s on 16 vCPUs (Intel Xeon).", "a search for a step's saddles with the learned potential PET-MAD (71 atoms): 611 s on 16 vCPUs (AMD EPYC).", "rev-vdW-DF2 search for a saddle and its ends in our DFT code, with the learned potential PET-MAD choosing the steps (71 atoms): 1,484 s on 16 vCPUs (AMD EPYC).", "rev-vdW-DF2 relaxation of a slab in our DFT code (64 atoms): 78 s on 16 vCPUs (AMD EPYC).", "rev-vdW-DF2 single point on a slab in our DFT code, with a search for lower electronic states, 3 runs (64 to 71 atoms): 137 to 168 s each on 16 vCPUs (AMD EPYC, Intel Xeon).", "r²SCAN+rVV10 single point on a slab in our DFT code, with a search for lower electronic states, 2 runs (64 to 71 atoms): 550 to 935 s each on 16 vCPUs (Intel Xeon).", "optB88-vdW single point on a slab in our DFT code, with a search for lower electronic states, 2 runs (64 to 71 atoms): 158 to 323 s each on 16 vCPUs (AMD EPYC, Intel Xeon).", "RPBE single point on a slab in our DFT code, with a search for lower electronic states, 2 runs (64 to 71 atoms): 138 to 316 s each on 16 vCPUs (AMD EPYC, Intel Xeon).", "rev-vdW-DF2 force constants of an adsorbate by finite differences in our DFT code, 2 runs (71 atoms): 408 to 1,466 s each on 16 vCPUs (AMD EPYC, Intel Xeon)."]}